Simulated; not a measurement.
{"material": "TiAl(101) on BaO-ended BaZrO₃(001) (cubic perovskite structure)", "family": "metal films on oxides and halides", "design": {"metal": "TiAl(101)", "substrate": "BaZrO3(001):BaO"}, "interface": "TiAl(101) on BaO-ended BaZrO₃(001) (cubic perovskite structure)", "metal_structure": "L1₀", "model": "A clean film on a clean face, at 0 K. It is strained to a common cell with at least six of its atoms to a layer, and never to a smaller one or a multiple of that, even where the two lattices match, so it usually meets the face at many different sites. The work of adhesion is the work to part them, or twice the metal's surface energy if that is less. The contact angle follows from it by the Young–Dupré equation.", "method": "r²SCAN+rVV10 with PAW at 450 eV, in the DFT code. The learned potential PET-MAD searched for the face's reconstruction and the film's placing, and DFT relaxed the lowest that it found, with the ceramic's lower half held and the film's outer layers rigid. There is no dipole correction. Each material's crystal and surface energy, and an insulator's band edges, were calculated once beforehand, and aren't among this design's timed runs.", "check_against_measurements": {"summary": "The work of adhesion was compared with published wetting, mostly read at second hand (Harding 1970, Ogino 1973, Li 1992, Gladkikh 2015, and others). Nearly all is of liquid drops, whose works were divided by 0.78, the median ratio of the liquids' measured tensions to the calculated surface energies. On 46 pairs, changes were 0.73 J/m² off, against 0.84 for predicting none, but changes of substrate alone were no better than predicting none, and Fe, Co and Ni on silica came out about 1 J/m² too low. So the least change is supported only for a change of metal. A single contact angle, fitted to all pairs, does better, at 0.60. Pairs that reacted in the laboratory were left out, though some are allowed here, such as Ti on MgO. The angle was not scored, and the height and the barrier are unchecked. Three pairs that were found later, on Y₂O₃ and BaTiO₃, were missed by 0.4 to 0.6 J/m², and leave those figures nearly as they are. Only 16 of the listed crystals were compared, so the rest are unchecked, as are films of Sb, Bi and compounds.", "properties": {"work of adhesion": {"bar": "missed, with an error in a change of 0.73 J/m² where at most 0.45 was allowed, and 73% of signs right where 80% were needed", "least_change_taken_as_resolved": "0.8 J/m²"}}, "failed": {"a work of adhesion's change between two substrates": "an error in a change of 0.68 J/m², against a bar of 0.45 and 0.60 for predicting no change"}}, "known_limit": "The work to part is the strained film's, while the metal's surface energy is the unstrained one. The contact angle, the cap on the work of adhesion and any interface energy therefore mix the two, and may be biased where the strain changes the film's area by over 5%, as it does in this cell. The size of that bias wasn't calculated.", "warnings": ["The film is perfectly ordered, and none of its elements is let gather at a face. Its contact angle is only formal."], "work_of_adhesion_J_per_m2": 0.9, "work_to_part_J_per_m2": 0.9, "work_to_part_before_sides_relax_J_per_m2": 2.04, "work_to_part_by_PET_MAD_J_per_m2": 0.76, "given_back_as_sides_relax_J_per_m2": {"film": 0.64, "ceramic": 0.5}, "contact_angle_degrees": 124, "metal_surface_energy_J_per_m2": 2.05, "ceramic_surface_energy_mean_of_both_faces_J_per_m2": 1.36, "first_layer_above_highest_ceramic_atom_angstrom": 2.69, "first_layer_to_nearest_ceramic_atom": {"Al–Ba": {"least_angstrom": 3.37, "mean_angstrom": 3.64, "film_atoms": 6, "film_atoms_near_the_least": 4, "near_means_within_angstrom": 0.35}, "Al–O": {"least_angstrom": 3.41, "mean_angstrom": 3.59, "film_atoms": 6, "film_atoms_near_the_least": 4, "near_means_within_angstrom": 0.35}, "Al–Zr": {"least_angstrom": 5.3, "mean_angstrom": 5.52, "film_atoms": 6, "film_atoms_near_the_least": 4, "near_means_within_angstrom": 0.35}, "Ti–Ba": {"least_angstrom": 3.47, "mean_angstrom": 3.59, "film_atoms": 6, "film_atoms_near_the_least": 6, "near_means_within_angstrom": 0.35}, "Ti–O": {"least_angstrom": 1.84, "mean_angstrom": 3.19, "film_atoms": 6, "film_atoms_near_the_least": 2, "near_means_within_angstrom": 0.35}, "Ti–Zr": {"least_angstrom": 4.31, "mean_angstrom": 5.28, "film_atoms": 6, "film_atoms_near_the_least": 2, "near_means_within_angstrom": 0.35}}, "in_the_top_angstrom_of_a_cell_of_the_bare_face": "1 O and 1 Ba", "area_angstrom2": 87.9, "film_principal_strains": [0.0463, 0.0117], "angle_as_laid_between_film_shortest_in_plane_bond_and_face_shortest_repeat_degrees": 14.0, "k_mesh": [4, 2, 1], "electron_barrier_with_HSE06_edges_eV": 1.26, "ceramic_HSE06_gap_on_its_mesh_eV": 4.71, "barrier_range_over_the_middle_atoms_eV": 1.43, "barrier_definition": "The bulk's HSE06 conduction edge, lined up on the electrostatic potential at the slab's middle atoms, less the slab's r²SCAN+rVV10 Fermi level. The range is the span of those atoms' line-ups. That span is between single sites of a thin, relaxed slab, and isn't the mean's error. In 173 test designs the innermost atoms alone moved the mean by at most about 0.25 eV.", "bulk_HSE06_and_r2SCAN_edges_seconds_on_16_CPUs": 10, "crystals": ["TiAl is indexed in P4/mmm, with a = 2.806 Å, c = 4.057 Å, as DFT relaxed it. It started from the Materials Project's entry mp-1953, which PET-MAD relaxed first."], "structure_relaxed_by_PET_MAD": {"cell_angstrom": [[4.193, 4.193, 0.0], [-12.58, 8.387, 0.0], [0.0, 0.0, 27.297]], "elements": ["Ba", "Ba", "Ba", "Ba", "Ba", "O", "O", "O", "O", "O", "Zr", "Zr", "Zr", "Zr", "Zr", "O", "O", "O", "O", "O", "O", "O", "O", "O", "O", "Ba", "Ba", "Ba", "Ba", "Ba", "O", "O", "O", "O", "O", "Zr", "Zr", "Zr", "Zr", "Zr", "O", "O", "O", "O", "O", "O", "O", "O", "O", "O", "Ti", "Ti", "Ti", "Ti", "Ti", "Ti", "Al", "Al", "Al", "Al", "Al", "Al", "Ti", "Ti", "Ti", "Ti", "Ti", "Ti", "Al", "Al", "Al", "Al", "Al", "Al", "Ti", "Ti", "Ti", "Ti", "Ti", "Ti", "Al", "Al", "Al", "Al", "Al", "Al", "Ti", "Ti", "Ti", "Ti", "Ti", "Ti", "Al", "Al", "Al", "Al", "Al", "Al"], "positions_angstrom": [[-8.434, 8.575, 11.639], [-4.103, 4.048, 11.668], [-4.131, 8.222, 11.635], [-0.099, 0.144, 11.655], [0.014, 4.196, 11.631], [-6.488, 6.192, 12.113], [-2.125, 2.049, 11.606], [-2.093, 6.228, 11.652], [-6.068, 10.58, 12.116], [-10.466, 10.608, 11.637], [-6.307, 6.268, 9.593], [-2.099, 2.095, 9.616], [-2.081, 6.253, 9.669], [-6.268, 10.512, 9.592], [2.082, 2.14, 9.662], [-8.383, 6.293, 9.681], [-0.017, 6.305, 9.588], [-4.264, 6.292, 9.692], [-8.309, 10.491, 9.693], [0.014, 2.08, 9.606], [-6.289, 8.39, 9.809], [-2.113, 4.194, 9.583], [-6.33, 4.235, 9.684], [-10.431, 8.354, 9.695], [2.112, 4.194, 9.534], [-8.387, 8.387, 7.491], [-4.193, 4.193, 7.491], [-4.193, 8.387, 7.491], [0.0, 0.0, 7.491], [-0.0, 4.193, 7.491], [-6.29, 6.29, 7.491], [-2.097, 2.097, 7.491], [-2.097, 6.29, 7.491], [-6.29, 10.483, 7.491], [2.097, 2.097, 7.491], [-6.29, 6.29, 5.516], [-2.096, 2.097, 5.516], [-2.096, 6.29, 5.516], [-6.29, 10.483, 5.516], [2.097, 2.097, 5.516], [-8.387, 6.29, 5.502], [-0.0, 6.29, 5.502], [-4.194, 6.29, 5.502], [-8.387, 10.483, 5.502], [-0.0, 2.097, 5.502], [-6.29, 8.386, 5.5], [-2.097, 4.193, 5.5], [-2.097, 8.386, 5.5], [-10.483, 8.386, 5.5], [2.096, 4.193, 5.5], [-2.458, 10.345, 13.941], [0.06, 9.539, 15.07], [-5.881, 10.656, 13.938], [-8.362, 11.509, 15.061], [-11.139, 12.222, 15.054], [-9.724, 17.171, 15.064], [-2.021, 7.501, 14.871], [-11.827, 15.061, 14.901], [-4.793, 8.077, 14.914], [-3.491, 12.882, 14.917], [-6.305, 13.531, 14.863], [-9.033, 14.355, 14.904], [-3.671, 6.79, 17.236], [-13.475, 14.517, 17.201], [-2.234, 11.659, 17.152], [-5.068, 12.334, 17.133], [-7.877, 13.036, 17.241], [-10.666, 13.768, 17.208], [-1.6, 8.917, 17.175], [-11.358, 16.576, 17.222], [-4.345, 9.594, 17.106], [-7.118, 10.234, 17.142], [-9.97, 10.933, 17.213], [-8.568, 15.873, 17.23], [-3.187, 8.344, 19.489], [-12.971, 16.031, 19.489], [-5.982, 9.043, 19.489], [-4.584, 13.935, 19.489], [-7.38, 14.634, 19.489], [-10.176, 15.333, 19.489], [-1.09, 10.44, 19.489], [-10.874, 18.128, 19.489], [-3.886, 11.139, 19.489], [-6.681, 11.838, 19.489], [-9.477, 12.537, 19.489], [-12.272, 13.236, 19.489], [-2.734, 9.927, 21.797], [0.061, 9.228, 21.797], [-5.53, 10.626, 21.797], [-8.326, 11.325, 21.797], [-11.121, 12.024, 21.797], [-9.723, 16.916, 21.797], [-2.035, 7.131, 21.797], [-11.82, 14.819, 21.797], [-4.831, 7.83, 21.797], [-3.433, 12.722, 21.797], [-6.229, 13.421, 21.797], [-9.024, 14.12, 21.797]]}, "structure_relaxed_by_DFT": {"cell_angstrom": [[4.193, 4.193, 0.0], [-12.58, 8.387, 0.0], [0.0, 0.0, 27.297]], "elements": ["Ba", "Ba", "Ba", "Ba", "Ba", "O", "O", "O", "O", "O", "Zr", "Zr", "Zr", "Zr", "Zr", "O", "O", "O", "O", "O", "O", "O", "O", "O", "O", "Ba", "Ba", "Ba", "Ba", "Ba", "O", "O", "O", "O", "O", "Zr", "Zr", "Zr", "Zr", "Zr", "O", "O", "O", "O", "O", "O", "O", "O", "O", "O", "Ti", "Ti", "Ti", "Ti", "Ti", "Ti", "Al", "Al", "Al", "Al", "Al", "Al", "Ti", "Ti", "Ti", "Ti", "Ti", "Ti", "Al", "Al", "Al", "Al", "Al", "Al", "Ti", "Ti", "Ti", "Ti", "Ti", "Ti", "Al", "Al", "Al", "Al", "Al", "Al", "Ti", "Ti", "Ti", "Ti", "Ti", "Ti", "Al", "Al", "Al", "Al", "Al", "Al"], "positions_angstrom": [[-8.44, 8.571, 11.598], [-4.11, 4.034, 11.678], [-4.137, 8.219, 11.6], [-0.094, 0.146, 11.666], [0.008, 4.186, 11.643], [-6.48, 6.181, 12.062], [-2.121, 2.066, 11.607], [-2.06, 6.263, 11.63], [-6.074, 10.618, 12.074], [-10.485, 10.54, 11.617], [-6.305, 6.258, 9.61], [-2.1, 2.095, 9.622], [-2.075, 6.248, 9.662], [-6.269, 10.518, 9.599], [2.076, 2.138, 9.654], [-8.384, 6.296, 9.66], [-0.012, 6.334, 9.568], [-4.259, 6.269, 9.686], [-8.314, 10.508, 9.678], [0.008, 2.056, 9.588], [-6.286, 8.391, 9.798], [-2.084, 4.193, 9.575], [-6.353, 4.229, 9.651], [-10.42, 8.356, 9.649], [2.085, 4.192, 9.546], [-8.387, 8.387, 7.491], [-4.193, 4.193, 7.491], [-4.193, 8.387, 7.491], [0.0, 0.0, 7.491], [0.0, 4.193, 7.491], [-6.29, 6.29, 7.491], [-2.097, 2.097, 7.491], [-2.097, 6.29, 7.491], [-6.29, 10.483, 7.491], [2.097, 2.097, 7.491], [-6.29, 6.29, 5.516], [-2.096, 2.097, 5.516], [-2.096, 6.29, 5.516], [-6.29, 10.483, 5.516], [2.097, 2.097, 5.516], [-8.387, 6.29, 5.502], [-0.0, 6.29, 5.502], [-4.194, 6.29, 5.502], [-8.387, 10.483, 5.502], [-0.0, 2.097, 5.502], [-6.29, 8.386, 5.5], [-2.097, 4.193, 5.5], [-2.097, 8.386, 5.5], [-10.483, 8.386, 5.5], [2.096, 4.193, 5.5], [-2.534, 10.328, 13.896], [0.027, 9.51, 15.046], [-5.802, 10.67, 13.893], [-8.351, 11.5, 15.027], [-11.142, 12.229, 15.028], [-9.718, 17.148, 15.043], [-2.044, 7.424, 14.858], [-11.814, 15.059, 14.882], [-4.811, 8.054, 14.897], [-3.484, 12.866, 14.89], [-6.282, 13.586, 14.832], [-9.033, 14.334, 14.884], [-3.701, 6.775, 17.234], [-13.47, 14.527, 17.178], [-2.264, 11.65, 17.162], [-5.065, 12.362, 17.136], [-7.863, 13.052, 17.215], [-10.663, 13.789, 17.186], [-1.616, 8.903, 17.151], [-11.36, 16.58, 17.196], [-4.371, 9.588, 17.084], [-7.118, 10.239, 17.12], [-9.966, 10.948, 17.184], [-8.566, 15.874, 17.206], [-3.193, 8.339, 19.45], [-12.977, 16.027, 19.45], [-5.988, 9.038, 19.45], [-4.59, 13.93, 19.45], [-7.386, 14.629, 19.45], [-10.181, 15.328, 19.45], [-1.096, 10.436, 19.45], [-10.88, 18.124, 19.45], [-3.892, 11.135, 19.45], [-6.687, 11.834, 19.45], [-9.482, 12.533, 19.45], [-12.278, 13.231, 19.45], [-2.74, 9.922, 21.758], [0.055, 9.224, 21.758], [-5.536, 10.621, 21.758], [-8.331, 11.32, 21.758], [-11.127, 12.019, 21.758], [-9.729, 16.911, 21.758], [-2.041, 7.127, 21.758], [-11.826, 14.815, 21.758], [-4.837, 7.826, 21.758], [-3.439, 12.718, 21.758], [-6.235, 13.417, 21.758], [-9.03, 14.116, 21.758]]}, "notes_on_the_results": {"warnings": ["The ceramic's top, from which the height is taken, is at its highest O, and 0.38 Å above the bare face's. Of the atoms in its outer 1 Å, 2 of 5 O have risen by 0.37 to 0.38 Å and 2 of 5 Ba have risen by 0.11 to 0.12 Å. The rest have kept their heights within 0.1 Å."]}, "run_times": ["search of a film's placings with PET-MAD (98 atoms): 79 s on 16 vCPUs (AMD EPYC).", "r²SCAN+rVV10 relaxation of a slab, 5 runs (48 to 98 atoms): 79 to 530 s each on 16 vCPUs (AMD EPYC, Intel Xeon).", "r²SCAN+rVV10 levels of a slab (98 atoms): 44 s on 16 vCPUs (AMD EPYC)."]}